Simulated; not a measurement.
{"formula": "Ag2ZnGeS4", "space_group": "I-4", "property": "vacancy", "of": {"defect": "Zn vacancy", "charge": 0}, "method": {"name": "r²SCAN supercell, relaxed in a fixed cell", "program": "dft", "known_error": "In 25 pure metals the vacancy's energy was 0.3 eV from the measured one on average and up to 1.1 eV off, and five vacancies other than O's in compounds with a gap were 0.2 to 1.1 eV too low; no alloy or metallic compound was checked, and of magnetic compounds only two oxides, whose O vacancies were 0.3 and 0.9 eV too high."}, "notes": ["It is in a supercell of 64 atoms that repeats every 11.5 Å.", "In the compound the chemical potential of Zn is at most its element's, and wherever it is lower, the vacancy costs less by as much.", "This functional tends to spread holes that may really be localised, with a distortion and a deep level, and no starting structure was made to localise a single one.", "Only the neutral defect was calculated, though in a crystal with a gap a charged one may cost less.", "The remaining notes are on the crystal's structure and ground state.", "r²SCAN puts Cu's and Ag's filled d levels too high, so such a compound's gap is typically 0.6 to 1.1 eV too narrow, and can close."], "caution": "Some of these results are doubtful; see the notes after them.", "structure": {"cell": {"a": 5.743, "c": 10.414}, "sites": [["Ag", "2a", 0, 0, 0], ["Ag", "2c", 0, 0.5, 0.25], ["Zn", "2b", 0, 0, 0.5], ["Ge", "2d", 0, 0.5, 0.75], ["S", "8g", 0.2101, 0.2598, 0.6275]], "relaxed_in": "r²SCAN", "starting_structure": "a calculated one from the Materials Project"}, "values": {"formation_energy_with_its_atom_put_in_its_element_eV": 3.49, "the_same_with_no_atom_moved_eV": 3.85, "element_as": "hcp Zn (space group P6_3/mmc)", "change_of_net_moment_muB": null}, "ground_state": {"method": "r²SCAN", "program": "dft", "energy_above_hull_meV_per_atom": 0, "magnetic_order": "none"}, "notes_on_the_results": {"notes": ["Relaxing moves the nearest atoms: 4 S by 0.16 Å inwards.", "It has a moment of 0.84 μB. This cell's electrons don't divide between the spins in whole numbers, as a lone defect's would, so its moment is unsure. The crystal's gap in r²SCAN is 1.45 eV, and the vacancy leaves 2.0 holes in the valence band or near it. Electrons or holes crowd the band of so small a cell, and an estimate of that, 0.04 eV, has been taken off the energy.", "A learned potential (PET-OMat) gave DFT its first guess, and found no other low minimum by pushing the atoms around this vacancy. Two further starting structures for DFT had a new bond between two of the vacancy's anions. Those gave no clearly lower form. Also relaxed: the same site from a starting structure with bonded anions, 0.27 eV higher (its largest move is S's 0.87 Å and its shortest new contact is S–S at 2.10 Å); the same site from a starting structure with bonded anions, 1.01 eV higher (its largest move is S's 0.91 Å and its shortest new contact is S–S at 2.10 Å). A hybrid might put the form with bonded anions lowest, since a functional without exact exchange favours holes that are spread out. HSE with 34.5% exact exchange and spin–orbit coupling puts the Te–Te pair of CdTe's Cd vacancy 0.52 eV under the tetrahedral form (Kavanagh et al., arXiv:2103.00984)."]}, "run_times": {"this_property": ["The learned potential PET-OMat, relaxations of a supercell with a vacancy (63 atoms, 1 defect position): 31 s on 16 vCPUs (AMD EPYC).", "r²SCAN relaxation in a fixed cell, 5 runs (9 k-points): from 31 s (63 atoms, 5 steps) to 64 s (63 atoms, 10 steps) on 16 vCPUs (AMD EPYC), summing to 3.7 min.", "r²SCAN single point, 11 runs (63 atoms, spin-polarised): from 29 s (9 k-points) to 70 s (16 k-points) on 16 vCPUs (AMD EPYC), summing to 9.7 min.", "r²SCAN single point, 2 runs (8 atoms): 8 s (72 k-points) and 9 s (128 k-points) on 4 vCPUs (AMD EPYC).", "Together these used 3.7 vCPU-hours.", "Its runs, timed or not, include those on the perfect crystal, but not any shared ones behind its element's energy."]}}